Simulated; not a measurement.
{"formula": "HfRh3", "space_group": "Pm-3m", "property": "relaxed structure and ground state", "method": {"name": "PBEsol", "program": "dft", "in_general": "The crystal is relaxed with density functional theory in a plane-wave PAW code, using PBEsol, a GGA functional, with spin. DFT starts from a learned potential's guess (PET-MAD or PET-OMat) where that lies near the starting structure, and from the starting structure too where the guess goes far. A few collinear magnetic orders are tried wherever a moment survives, and the relaxation keeps the starting symmetry unless such an order lowers it. All this is at 0 K, for perfectly ordered crystals, without zero-point energy, spin–orbit coupling, a Hubbard U or long-range dispersion forces."}, "values": {"volume_Å3_per_atom": 14.77, "density_g_per_cm3": 13.69, "formation_energy_eV_per_atom": -0.732, "band_gap_eV": 0.0, "magnetic_order": "none"}, "structure": {"cell": {"a": 3.895}, "sites": [["Hf", "1a", 0, 0, 0], ["Rh", "3c", 0, 0.5, 0.5]], "relaxed_in": "PBEsol", "starting_structure": "a measured one from the Crystallography Open Database", "before_relaxation": {"space_group": "Pm-3m", "cell": {"a": 3.911}, "sites": [["Hf", "1a", 0, 0, 0], ["Rh", "3c", 0, 0.5, 0.5]]}}, "measured": ["Measured at an unlisted temperature: a = 3.911 Å (Transactions of the American Institute of Mining, Metallurgical and Petroleum Engineers 215, 976, 1959; COD 1537856). The relaxed volume is 1.2% smaller."], "notes_on_the_results": {"notes": ["Relaxed HfRh₃: space group Pm-3m, 4 atoms in the primitive cell, 14.77 Å³ per atom, 13.69 g/cm³", "Neighbours: Hf has 12 Rh at 2.75 Å [cuboctahedron]. Rh has 4 Hf at 2.75 Å and 8 Rh at 2.75 Å [cuboctahedron]. The shortest Hf–Hf distance is 3.89 Å.", "Formation energy: −0.732 eV per atom, from hcp Hf (space group P6_3/mmc) and fcc Rh (space group Fm-3m).", "Magnetism: no moments. No lower state came from starting with parallel or opposed spins.", "Band gap (PBEsol): none, so it is a metal. The density of states at the Fermi level, averaged over about 0.1 eV, is 0.88 per eV per atom."]}, "run_times": {"this_calculation": ["PBEsol single point, 11 runs: from 1 s (4 atoms, 9×9×9 k-mesh, light settings) to 20 s (8 atoms, 432 k-points, spin-polarised, light settings) on 4 vCPUs, summing to 77 s.", "PBEsol relaxation, 2 runs (4 atoms): 9 s (686 k-points, 5 steps) and 27 s (3,456 k-points, 4 steps) on 4 vCPUs (Intel Xeon).", "PBEsol single point with band energies (4 atoms, 686 k-points, bands at 140 k-points): 3 s on 4 vCPUs (AMD EPYC).", "Together these used 7.7 vCPU-minutes."]}}